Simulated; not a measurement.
{"formula": "Y2Ir3PtSi4", "space_group": "P-4m2", "property": "plasma frequency and Fermi velocity", "method": {"name": "r²SCAN", "program": "The DFT code and BoltzTraP2 26.3.1", "known_error": "In our tests on 28 metals, its plasma frequencies missed the measured ones by 13% in the median and were mostly too high, most of all in the magnets Fe and FeSn, at 1.7 and 2.6 times the measured."}, "notes": ["BoltzTraP2 interpolated the bands from 315 irreducible k-points. The sums over the Fermi surface are at 300 K, without spin–orbit coupling. The plasma frequency is Drude's, unscreened. All electrons are taken to have one mean free path λ, which isn't calculated. Correlations that make electrons heavier are left out."], "values": {"plasma_frequency_eV": 4.08, "rms_fermi_velocity_1e5_m_per_s": 5.67, "resistivity_times_mean_free_path_1e-16_ohm_m2": 17.1, "lowest_plasma_frequency_eV": 2.41, "highest_plasma_frequency_eV": 4.7, "resistivity_times_mean_free_path_along_best_axis_1e-16_ohm_m2": 12.9, "resistivity_times_mean_free_path_along_worst_axis_1e-16_ohm_m2": 49.7}, "structure": {"cell": {"a": 4.085, "c": 9.991}, "sites": [["Y", "2g", 0, 0.5, 0.2582], ["Ir", "1a", 0, 0, 0], ["Ir", "2g", 0, 0.5, 0.6281], ["Pt", "1b", 0.5, 0.5, 0], ["Si", "1c", 0.5, 0.5, 0.5], ["Si", "1d", 0, 0, 0.5], ["Si", "2g", 0, 0.5, 0.8626]], "relaxed_in": "r²SCAN", "starting_structure": "a calculated one from the Alexandria database"}, "ground_state": {"method": "r²SCAN", "program": "dft", "energy_above_hull_meV_per_atom": 51, "magnetic_order": "none"}, "notes_on_the_results": {"notes": ["The plasma frequency is 4.70 eV in the ab plane and 2.41 along c, with a root mean square of 4.08. On their own k-mesh, these sums have 0.33 states per eV and atom at the Fermi level.", "The resistivity times λ is 12.9 × 10⁻¹⁶ Ω m² in the ab plane and 49.7 along c, with a harmonic mean of 17.1."]}, "run_times": {"this_property": ["r²SCAN single point with band energies (10 atoms, 256 k-points, bands at 56 k-points): 25 s on 4 vCPUs (AMD EPYC).", "r²SCAN single point with band energies, 4 runs (10 atoms, 256 k-points): from 11 s (bands at 315 k-points) to 22 s (bands at 320 k-points) on 16 vCPUs (AMD EPYC), summing to 66 s.", "BoltzTraP2, band interpolation and Boltzmann transport, 3 runs (10 atoms, 7 bands): from 3 s (135 irreducible k-points) to 4 s (315 irreducible k-points) on 4 vCPUs (AMD EPYC), summing to 11 s.", "Together these used 20 vCPU-minutes."]}}